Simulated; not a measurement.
{"formula": "PbSeCl", "space_group": "C2/m", "property": "Bader charges", "method": {"name": "r²SCAN+rVV10, with Bader's analysis of the density", "program": "our DFT code", "known_error": "In our tests on over 100 crystals, our DFT code's and VASP's mean charges of an element differed by 0.01 e in the median, and by about 0.3 e at most, in perchlorates, where our DFT code's match a calculation with all the electrons."}, "notes": ["A Bader charge is not an oxidation state: in a salt it's usually smaller, and in an alloy it also counts how the atoms share the space.", "Our own script averages the atoms' charges, and gives any maximum of the density on a bond between two like atoms of a non-metal or metalloid to those atoms.", "The values leave out spin–orbit coupling.", "The remaining notes are on the crystal's structure and ground state.", "Without spin–orbit coupling, the gap in r²SCAN+rVV10 of a compound of Pb, Bi or Po can be far wider than the real one, as it is in PbTe and Bi₂Te₃.", "With spin–orbit coupling a gap in r²SCAN+rVV10 is usually too narrow, so it needn't be nearer the real one than the gap without."], "values": {"mean_charges_e": {"Pb": 1.15, "Se": -0.44, "Cl": -0.71}, "mean_basin_volumes_Å3": {"Pb": 25.8, "Se": 29.4, "Cl": 31.8}}, "structure": {"cell": {"a": 9.793, "b": 4.428, "c": 8.201, "beta": 95.5}, "sites": [["Pb", "4i", 0.1689, 0, 0.2351], ["Se", "4i", 0.3863, 0, 0.5326], ["Cl", "4i", 0.1335, 0, 0.8476]], "relaxed_in": "r²SCAN+rVV10", "starting_structure": "a calculated one from the Alexandria database"}, "ground_state": {"method": "r²SCAN+rVV10", "program": "our DFT code", "energy_above_hull_meV_per_atom": 57, "magnetic_order": "none"}, "run_times": {"this_property": ["Our DFT code, r²SCAN+rVV10 single point with Bader charges (6 atoms, 240 k-points): 31 s on 4 vCPUs (Intel Xeon)."]}}